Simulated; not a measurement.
{"subject": "Segregation of F to the coincidence interface of Cu(111) with bcc Ta(110)", "series": ["Guests at the coincidence interface of Cu(111) with bcc Ta(110), in which the guest changes", "F at the interfaces of Cu (fcc), in which the other material or the faces that meet changes"], "method": "Plane-wave PAW r²SCAN, at a cutoff of 570 eV, with no spin–orbit coupling, zero-point energy or entropy. The periodic cell has 138 sites and one guest for every 0.78 nm² of the interface, 8.8 Å from its images. Its size is fixed, and its second interface, whose atoms are held, is 14.7 Å away across the Cu. The learned potential PET-MAD proposed forms at the interface from 104 starts. r²SCAN relaxed 11 of those forms, mostly the likeliest to be lowest. The perfect crystal, in a cell of 108 sites, was searched likewise. The starts had the guest both on sites and in holes, and an atom that it replaces goes to the perfect crystal. A guest beside a vacancy wasn't tried, and a large one may lie lower there. Nor was it tried on the sites of the Ta or inside that, where it may lie lower. Relaxations ran to 0.015 eV/Å, looser than the program's default, on 5 k-points with a Gaussian smearing of 0.25 eV. Each energy is a single point on 31 k-points, at a smearing of 0.15 eV, with a search for lower electronic states, extrapolated to no smearing. In those the program solves a few k-points and interpolates to the rest, which isn't its default, and the search's trials take a coarser mesh. The other cells' meshes are about as dense. The other methods are such single points on r²SCAN's lowest structures, scaled to their own volume of Cu: PBEsol (510 eV, lengths × 0.9964) and RPBE (510 eV, lengths × 1.0269). Neighbours are an element's atoms up to 1.25 times as far as its nearest. A segregation energy is a form's energy less that of the guest's lowest form in the perfect crystal, so a negative one means that the interface binds it. Whether the guest would dissolve or precipitate isn't tested.", "known_errors": "In our tests on 6 cases at interfaces, twice the area moved the lowest segregation energy by 0.04 eV on average (8% of the mean size, and at most 0.11 eV), and the change in the work of separation by 0.07 eV on average (8% of the mean size, and at most 0.18 eV). Harder searches on other potentials found a form over 0.05 eV lower, in the bulk or at the interface, in none of 20 random cases, and on the faces in 4 of 20. None of those tests had a compound wire or SiO2. ", "lab_check": "Too few measurements could be compared to pass or fail our segregation energies at interfaces. Against the only one, a loosely measured enthalpy at Al's interface with Al₂O₃, r²SCAN bound the guest too weakly, by 57% of the measured size.", "clean_interface": {"method": "r²SCAN", "surface_cells_of_wire_and_partner": [14, 10], "angle_between_their_shortest_lattice_vectors_deg": 10.2, "wire_strain_percent": 0, "partner_principal_strains_percent": [3.1, -2.7], "wire_thickness_A": 14.7, "partner_thickness_A": 9.2, "wire_atoms_in_a_full_layer": 14, "wire_atoms_added_at_the_interface": 0, "wires_outer_layers": [{"atoms": 14, "spacing_from_the_partners_first_layer_A": 2.31}], "pairs_across_the_interface": {"Cu-Ta": {"shortest_A": 2.53, "within_3.62_A": {"pairs_per_nm2": 58.1, "mean_A": 2.99}}}, "work_of_separation_J_m2": 3.49, "work_of_parting_one_layer_within_the_wire_J_m2": 3.08, "found_by": "learned potentials' searches over translations and the number of the wire's atoms, with the lowest forms relaxed in r²SCAN. The orientation and termination were chosen, and the interface was kept sharp."}, "in_the_perfect_crystal": [{"form": "in place of Cu", "r²SCAN": {"site_without_the_guest": {"neighbours": "12 Cu at a mean 2.53 Å", "Voronoi_volume_A3": 11.4}, "guest_off_that_site_A": 0.41, "guest_to_neighbours_A": {"Cu": [2.27, 2.3, 2.31, 2.34, 2.56, 2.56, 2.62, 2.62, 2.81, 2.83, 2.84]}, "guest_Voronoi_volume_A3": 11.7, "largest_move_of_the_host_A": 0.05, "guest_Bader_charge_e": -0.75}}, {"form": "interstitial", "r²SCAN": {"nearest_site_of_the_clean_cell_A": 1.54, "guest_to_neighbours_A": {"Cu": [1.92, 1.92, 1.93, 1.93]}, "guest_Voronoi_volume_A3": 9.8, "largest_move_of_the_host_A": 0.38, "guest_Bader_charge_e": -0.76, "above_the_lowest_eV": 0.9}}], "at_the_interface": [{"form": "interstitial, 1.2 Å from the plane, towards the Ta", "such_places_per_nm2": 1.29, "r²SCAN": {"nearest_site_of_the_clean_cell_A": 1.6, "guest_to_neighbours_A": {"Ta": [2.12, 2.13, 2.25, 2.35, 2.36], "Cu": [2.78, 3.03, 3.24, 3.41]}, "guest_Voronoi_volume_A3": 12.2, "largest_move_of_the_host_A": 0.53, "guest_Bader_charge_e": -0.87, "segregation_energy_eV": -1.64}}, {"form": "interstitial, 1.2 Å from the plane, towards the Ta", "such_places_per_nm2": 1.29, "r²SCAN": {"nearest_site_of_the_clean_cell_A": 1.57, "guest_to_neighbours_A": {"Ta": [2.12, 2.13, 2.24, 2.36, 2.36], "Cu": [2.79, 3.03, 3.24, 3.41]}, "guest_Voronoi_volume_A3": 12.2, "largest_move_of_the_host_A": 0.56, "guest_Bader_charge_e": -0.87, "segregation_energy_eV": -1.64}}, {"form": "in place of Cu, 0.2 Å from the plane", "such_places_per_nm2": 1.29, "r²SCAN": {"site_without_the_guest": {"neighbours": "9 Cu at a mean 2.52 Å and 2 Ta at a mean 2.74 Å", "Voronoi_volume_A3": 12.5}, "guest_off_that_site_A": 1.2, "guest_to_neighbours_A": {"Ta": [2.12, 2.15, 2.44], "Cu": [2.34, 2.57, 2.61, 2.78]}, "guest_Voronoi_volume_A3": 13.1, "largest_move_of_the_host_A": 0.19, "guest_Bader_charge_e": -0.82, "segregation_energy_eV": -1.32}}, {"form": "in place of Cu, on the plane", "such_places_per_nm2": 1.29, "r²SCAN": {"site_without_the_guest": {"neighbours": "9 Cu at a mean 2.56 Å and 3 Ta at a mean 2.91 Å", "Voronoi_volume_A3": 13.0}, "guest_off_that_site_A": 1.07, "guest_to_neighbours_A": {"Ta": [2.14, 2.16, 2.37], "Cu": [2.39, 2.47, 2.75, 2.82]}, "guest_Voronoi_volume_A3": 13.2, "largest_move_of_the_host_A": 0.25, "guest_Bader_charge_e": -0.82, "segregation_energy_eV": -1.31}}, {"form": "interstitial, 0.1 Å from the plane, towards the Ta", "such_places_per_nm2": 1.29, "r²SCAN": {"nearest_site_of_the_clean_cell_A": 1.77, "guest_to_neighbours_A": {"Ta": [2.11, 2.21, 2.22], "Cu": [2.21, 2.26, 2.37]}, "guest_Voronoi_volume_A3": 11.3, "largest_move_of_the_host_A": 0.48, "guest_Bader_charge_e": -0.85, "segregation_energy_eV": -1.12}}, {"form": "in place of Cu, 1.4 Å from the plane", "such_places_per_nm2": 1.29, "r²SCAN": {"site_without_the_guest": {"neighbours": "9 Cu at a mean 2.48 Å and 1 Ta at a mean 2.54 Å", "Voronoi_volume_A3": 11.9}, "guest_off_that_site_A": 0.4, "guest_to_neighbours_A": {"Ta": [2.02], "Cu": [2.37, 2.49, 2.55, 2.55, 2.59, 2.61, 2.67, 2.68, 2.68]}, "guest_Voronoi_volume_A3": 11.8, "largest_move_of_the_host_A": 0.27, "guest_Bader_charge_e": -0.79, "segregation_energy_eV": -1.11}}], "lowest_form": {"segregation_energy_eV": {"r²SCAN": -1.64, "PBEsol": -1.69, "RPBE": -1.51}, "agreement": "The methods agree on the sign. In r²SCAN, PBEsol and RPBE the interface binds the guest. They span 0.18 eV, or 11% of the largest."}, "structure": {"about": "The lowest form at the interface, relaxed in r²SCAN, in Å, from the guest outwards. The interface is normal to z.", "cell": [[7.585, 4.379, 0.0], [-2.528, 8.758, 0.0], [0.913, 1.747, 23.986]], "atoms": "F 0.00 0.00 0.00; Ta -2.03 -0.56 -0.25; Ta 2.06 0.50 -0.17; Ta 0.08 0.01 2.24; Ta 0.77 -2.22 -0.01; Ta -0.64 2.27 -0.08; Cu 1.05 -0.28 -2.56; Cu -1.39 -0.15 -2.69; Cu -0.08 1.95 -2.59; Cu -0.38 -2.47 -2.33; Ta -0.95 -2.62 2.23; Ta -2.21 1.75 2.22; Ta 1.10 2.63 2.18; Ta 2.34 -1.75 2.26; Cu 2.34 1.94 -2.51; Cu -2.57 2.03 -2.28; Cu 2.31 -2.34 -2.28; Ta -3.23 -0.88 2.21; Ta -2.60 -3.20 -0.10; Ta -3.89 1.40 -0.06; Ta 2.71 3.13 -0.14; Ta 3.38 0.86 2.24; Ta 3.98 -1.40 -0.05; Cu 3.57 -0.15 -2.39; Cu -2.79 -2.27 -2.50; Cu -3.90 -0.13 -2.41; Cu -0.18 0.53 -4.66; Ta -0.26 -4.78 -0.05; Ta -1.55 -0.44 4.52; Ta 0.39 4.81 -0.09; Ta 1.74 0.44 4.54; Cu 1.17 4.08 -2.46; Cu 1.00 -1.74 -4.48; Ta -0.53 2.19 4.51; Ta -1.19 4.38 2.24; Cu -1.49 -1.69 -4.58; Ta 0.72 -2.17 4.57; Cu 2.32 0.51 -4.56; Cu 1.17 -4.54 -2.26; Cu -2.77 0.55 -4.56; Cu -1.49 2.72 -4.47; Cu -1.58 -4.68 -2.32; Cu 1.07 2.72 -4.61; Cu -0.25 -3.91 -4.39; Cu 3.54 -1.68 -4.43; Ta -1.92 -5.25 2.27; Ta -2.55 -3.07 4.56; Ta -3.81 1.33 4.53; Ta 2.08 5.26 2.24; Ta 2.75 3.07 4.50; Ta 4.01 -1.32 4.59; Cu -4.02 -1.63 -4.56; Cu 2.30 -3.87 -4.42; Cu -2.76 -3.86 -4.47; Ta -0.28 -4.80 4.58; Ta 0.47 4.82 4.55; Cu -0.25 -0.96 -6.62; Ta 0.10 0.04 6.82; Cu 1.03 1.25 -6.65; Cu -1.53 1.26 -6.60; Cu 2.25 -0.97 -6.55; Cu 2.31 4.90 -4.52; Cu 2.28 6.27 -2.37; Cu -2.78 -0.93 -6.61; Cu 0.97 -3.17 -6.51; Ta -2.15 1.75 6.79; Ta 1.13 2.64 6.80; Ta -0.91 -2.59 6.88; Cu -0.28 3.43 -6.56; Cu -1.53 -3.16 -6.56; Ta 2.38 -1.76 6.87; Ta -3.19 -0.87 6.78; Cu 3.54 1.25 -6.59; Ta 3.37 0.87 6.82; Cu -1.51 -6.08 -4.42; Cu 2.28 3.45 -6.63; Cu -4.07 1.25 -6.57; Cu 3.50 -3.15 -6.52; Ta -1.13 4.38 6.83; Cu -0.29 -5.34 -6.51; Cu 0.97 -0.22 -8.68; Cu -1.55 -0.20 -8.67; Ta 2.16 5.23 6.83; Cu -2.82 -5.34 -6.51; Ta -1.88 -5.27 6.89; Cu -0.29 1.97 -8.66; Cu -0.31 -2.42 -8.63; Cu 2.19 -2.42 -8.58; Cu -0.67 1.61 9.02; Cu 2.25 1.98 -8.69; Cu -1.85 -0.58 9.00; Cu 0.58 -0.79 9.21; Cu 3.48 -0.22 -8.60; Cu -2.84 1.97 -8.62; Cu 1.79 1.43 9.09; Cu -2.82 -2.39 -8.65; Cu -4.08 -0.21 -8.67; Cu 0.95 4.15 -8.62; Cu 3.05 -0.62 9.19; Cu -3.49 1.43 9.01; Cu 0.93 -4.61 -8.58; Cu 1.67 -2.93 9.19; Cu -0.75 -2.93 9.39; Cu -1.59 -4.61 -8.59; Cu 0.46 3.81 9.10; Cu -2.21 3.60 9.09; Cu 2.93 3.62 9.02; Cu 4.43 1.61 9.08; Cu -0.33 0.52 -10.75; Cu -2.12 -5.01 9.40; Cu 0.92 -1.68 -10.71; Cu -1.60 -1.66 -10.72; Cu 2.20 0.53 -10.75; Cu 0.93 2.69 -10.72; Cu -1.61 2.68 -10.66; Cu -2.86 0.51 -10.73; Cu 1.62 6.00 9.24; Cu 0.53 0.79 11.18; Cu 3.42 -1.68 -10.62; Cu -1.99 0.83 11.10; Cu -2.86 -6.80 -8.58; Cu -0.37 -3.88 -10.66; Cu -0.74 -1.37 11.27; Cu 1.80 -1.42 11.28; Cu 2.15 -3.89 -10.62; Cu -0.74 2.98 11.17; Cu -4.11 -1.66 -10.77; Cu 3.08 0.82 11.21; Cu -3.24 -1.35 11.13; Cu 1.79 2.97 11.16; Cu -2.89 -3.85 -10.66; Cu 0.53 -3.64 11.32; Cu 2.18 4.87 -10.66; Cu -2.03 -3.56 11.37; Cu -3.28 2.95 11.27; Cu 4.28 -1.41 11.37; Cu -1.63 -6.08 -10.63; Cu 0.51 5.15 11.27; Cu 3.03 5.16 11.18"}, "run_times": ["relaxations with the learned potential PET-MAD, which propose the guest's sites, 2 runs (108 to 138 atoms): 140 to 486 s each on 16 vCPUs (AMD EPYC, Intel Xeon).", "r²SCAN relaxation, 5 runs (108 to 109 atoms): 110 to 409 s each on 8 vCPUs (AMD EPYC).", "r²SCAN single point, with a search for lower electronic states, in the DFT code, 8 runs (108 to 139 atoms): 37 to 99 s each on one H100.", "r²SCAN single point, with a search for lower electronic states, in the DFT code (109 atoms): 39 s on one H200.", "PBEsol stresses of the perfect crystal, for its lattice, in the DFT code (1 atoms): 4 s on 16 vCPUs (AMD EPYC).", "PBEsol single point, with a search for lower electronic states, in the DFT code, 4 runs (108 to 139 atoms): 25 to 32 s each on one H100.", "RPBE stresses of the perfect crystal, for its lattice, in the DFT code (1 atoms): 5 s on 16 vCPUs (AMD EPYC).", "RPBE single point, with a search for lower electronic states, in the DFT code, 4 runs (108 to 139 atoms): 25 to 35 s each on one H100.", "r²SCAN relaxation, 11 runs (138 to 139 atoms): 300 to 1,421 s each on 16 vCPUs (AMD EPYC, Intel Xeon).", "r²SCAN single point, with a search for lower electronic states, in the DFT code (138 atoms): 5,503 s on 16 vCPUs (Intel Xeon).", "r²SCAN relaxation, 6 runs (138 to 139 atoms): 15 to 22 s each on one H100."]}